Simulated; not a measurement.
{"formula": "CuSe2", "space_group": "P6_3/mmc", "property": "orbital make-up of the electronic states", "method": {"name": "r²SCAN, with Löwdin's projections of the states", "program": "our DFT code", "known_error": "In our tests on 61 crystals, our DFT code and VASP agreed within 0.05 eV on a centre and 1 point on a share nine times in ten, but another choice of orbitals often changes a share by 10 to 60% of itself, and typically moves a centre by 0.1 eV, or by 0.3 for an early metal's d and 0.7 for a metal's p."}, "notes": ["Our DFT code projects the states on free atoms' orbitals, made orthogonal by Löwdin's method, and our own script averages over energy, so counts and shares are approximate.", "A shell's centre is the mean energy of the middle 80% of its filled states, over all its element's atoms, and its marks are the means around their 10% and 90% points. Its count includes its share of the bonds, so a formally empty shell has one too.", "Energies are from the Fermi level, and states are counted down to −12 eV, or −17 for Se 4p. A shell may have gaps between its marks, so its centre is a mean and needn't be a level. Weight in a distant band can pull a mark far out, and the centre too.", "Densities of states are of both spins, and are converged to about 5%, except beside narrow peaks and in dips. Those at the Fermi level are averaged over about 0.1 eV, so beside a steep edge they take in its tail.", "The rest of the states lies in shells that aren't named, such as most elements' outer s, or in no orbital, as between the atoms. Most metals' empty p shells aren't projected on, so their neighbours' counts and shares take in part of that weight.", "These states are calculated without spin–orbit coupling, which would split Se 4p."], "caution": "The crystal's structure or ground state is in some doubt; see the notes after the results.", "values": {"filled_shells": {"Cu 3d": {"electrons_per_atom": 9.6, "centre_eV": -2.79, "lower_mark_eV": -4.1, "upper_mark_eV": -1.5}, "Se 4p": {"electrons_per_atom": 4.4, "centre_eV": -3.78, "lower_mark_eV": -6.8, "upper_mark_eV": -0.9}}, "states_at_the_fermi_level_per_eV_per_atom": 0.48, "mean_states_per_eV_per_atom_in_ranges_from_the_fermi_level": {"−1.5 to 0 eV": 0.59, "−0.3 to 0 eV": 0.54, "0 to 0.3 eV": 0.41, "0 to 1.5 eV": 0.27}, "shares_at_the_fermi_level_percent": {"Se 4p": 71, "Cu 3d": 24, "the rest": 5}, "states_at_the_fermi_level_per_eV_per_atom_of_its_element": {"Cu 3d": 0.35, "Se 4p": 0.52}}, "structure": {"cell": {"a": 3.846, "c": 9.711}, "sites": [["Cu", "2a", 0, 0, 0], ["Se", "4f", "1/3", "2/3", 0.129]], "relaxed_in": "r²SCAN", "starting_structure": "a calculated one from the Alexandria database"}, "ground_state": {"method": "r²SCAN", "program": "our DFT code", "energy_above_hull_meV_per_atom": 29, "magnetic_order": "none"}, "notes_on_the_results": {"notes": ["Within 1.5 eV of the Fermi level the density of states, per eV and atom and averaged over about 0.1 eV, is highest (1.00) at −1.25 eV. Within 1.5 eV of the Fermi level it is lowest (0.092) at +1.20 eV.", "The remaining notes are on the crystal's structure and ground state.", "Another structure of this formula, a measured one (COD 4105298) in space group Pnnm, lies 27 meV per atom below the crystal."]}, "run_times": {"this_property": ["Our DFT code, r²SCAN single point with density of states (6 atoms, 484 k-points, 2,800-point k-mesh for the density of states): 49 s on 4 vCPUs (Intel Xeon)."]}}